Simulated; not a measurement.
{"formula": "HfAl3", "space_group": "I4/mmm", "property": "relaxed structure and ground state", "method": {"name": "SCAN", "program": "VASP 6.6.1", "in_general": "The crystal is relaxed with density functional theory in VASP, a plane-wave PAW code, using SCAN, a meta-GGA functional, with spin. DFT starts from a learned potential's guess (PET-MAD or PET-OMat) where that lies near the starting structure, and from the starting structure too where the guess goes far. A few collinear magnetic orders are tried wherever a moment survives, and the relaxation keeps the starting symmetry unless such an order lowers it. All this is at 0 K, for perfectly ordered crystals, without zero-point energy, spin–orbit coupling, a Hubbard U or long-range dispersion forces. VASP gives the energies, forces and stresses, and our own optimiser moves the atoms and the cell, with the stress corrected for the finite cutoff."}, "structure": {"cell": {"a": 3.961, "c": 17.008}, "sites": [["Hf", "4e", 0, 0, 0.1193], ["Al", "4c", 0, 0.5, 0], ["Al", "4d", 0, 0.5, 0.25], ["Al", "4e", 0, 0, 0.375]], "relaxed_in": "SCAN", "starting_structure": "a calculated one from the Materials Project", "before_relaxation": {"space_group": "I4/mmm", "cell": {"a": 3.97, "c": 17.086}, "sites": [["Hf", "4e", 0, 0, 0.1194], ["Al", "4c", 0, 0.5, 0], ["Al", "4d", 0, 0.5, 0.25], ["Al", "4e", 0, 0, 0.3751]]}}, "values": {"volume_Å3_per_atom": 16.68, "density_g_per_cm3": 6.46, "formation_energy_eV_per_atom": -0.423, "band_gap_eV": 0.0, "magnetic_order": "none"}, "notes_on_the_results": {"notes": ["Relaxed HfAl₃: space group I4/mmm, 8 atoms in the primitive cell, 16.68 Å³ per atom, 6.46 g/cm³", "Neighbours: Hf has 12 Al (4 at 2.80, 4 at 2.84 and 4 at 2.98 Å) [cuboctahedron]. Al1 has 8 Al (4 at 2.80 and 4 at 2.91 Å) and 4 Hf at 2.84 Å [cuboctahedron]. Al2 has 8 Al (4 at 2.80 and 4 at 2.91 Å) and 4 Hf at 2.98 Å [cuboctahedron]. Al3 has 4 Hf at 2.80 Å and 8 Al at 2.91 Å [cuboctahedron]. The shortest Hf–Hf distance is 3.96 Å.", "Formation energy: −0.423 eV per atom, from hcp Hf (space group P6_3/mmc) and fcc Al (space group Fm-3m).", "Magnetism: no moments survive from a start with parallel spins.", "Band gap (SCAN): none, so it is a metal. The density of states at the Fermi level, averaged over about 0.1 eV, is 0.25 per eV per atom."]}, "run_times": {"this_calculation": ["The learned potential PET-MAD, first guess at the structure, which DFT may not use (8 atoms): 7 s on 4 vCPUs (AMD EPYC).", "VASP, SCAN single point, 2 runs (8 atoms): 2.1 min (400 k-points) and 2.5 min (75 k-points, spin-polarised, light settings) on 4 vCPUs (AMD EPYC).", "The learned potential PET-OMat, finite-difference Hessian to precondition DFT's relaxation, 2 runs (8 atoms): 10 to 11 s each on 4 vCPUs (AMD EPYC).", "VASP, SCAN relaxation (8 atoms, 144 k-points, 3 steps): 8.8 min on 4 vCPUs (AMD EPYC).", "VASP, SCAN relaxation (8 atoms, 400 k-points, 3 steps): 3.1 min on 16 vCPUs (AMD EPYC).", "VASP, SCAN single point with band energies (8 atoms, 400 k-points, bands at 87 k-points): 3.8 min on 4 vCPUs (AMD EPYC).", "Together these used 2.0 vCPU-hours."]}}